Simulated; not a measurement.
{"formula": "ScRh3Zn2", "space_group": "P-3m1", "property": "relaxed structure and formation energy", "method": {"name": "r²SCAN", "program": "dft", "known_error": "On alloys and other crystals with few anions or none in our tests, it missed measured formation enthalpies by 0.05 eV per atom and volumes by 1.5% on average. Its competing phases and elements may have used any of our builds. Put on one zero, their energies agreed within 0.13 meV per atom in nine of ten, but about one magnetic run in fifty ended in another state."}, "notes": ["A learned potential took the relaxation's first steps, and DFT finished it. No distortion of lower symmetry was looked for, except any that an order of spins or orbitals brings, so the crystal may be unstable against one.", "The hull is built from a list of measured and predicted phases of these elements, in the same method. Most of those were relaxed by a learned potential and then loosely by DFT, which in a few left the potential's cell as it was.", "In our tests the cohesive energies of 22 transition metals missed by 0.4 eV per atom on average, and a compound carries its elements' errors in proportion.", "The states at the Fermi level are averaged over about 0.1 eV.", "A label such as Rh1 counts that element's sites, in the structure's order.", "The formation energy is relative to hcp Sc (ferromagnetic in r²SCAN, unlike the real metal; the moments lower that metal by about 40 meV per Sc atom), fcc Rh and hcp Zn.", "Our list of phases has no other structure of this formula, so none was compared."], "values": {"formation_energy_eV_per_atom": -0.716, "energy_above_hull_meV_per_atom": 0, "cohesive_energy_eV_per_atom": 4.6, "band_gap_eV": 0.0, "states_at_fermi_level_per_eV_per_atom": 0.45, "unenhanced_sommerfeld_coefficient_mJ_per_K2_per_mol_of_atoms": 1.07, "density_g_per_cm3": 9.42, "volume_Å3_per_atom": 14.23, "magnetic_order": "none", "dimensions_of_bonding": 3, "is_polar": false, "nearest_neighbours_Å": {"Rh–Zn": 2.57, "Sc–Rh": 2.62}, "neighbours": {"Sc": "8 Rh (2 at 2.62 and 6 at 2.68 Å) and 6 Zn at 3.03 Å", "Rh1": "2 Sc at 2.62 Å, 6 Zn at 2.66 Å and 6 Rh at 3.01 Å", "Rh2": "5 Zn (1 at 2.57, 3 at 2.62 and 1 at 2.67 Å), 3 Sc at 2.68 Å and 3 Rh at 3.01 Å", "Zn": "8 Rh at 2.57 to 2.67 Å and 3 Sc at 3.03 Å"}, "shortest_distances_of_other_pairs_Å": {"Zn–Zn": 3.09}, "lowest_mixture_of_other_formulas": [{"formula": "ScRh4Zn3", "space_group": "R-3m", "share_of_atoms": 0.667, "formation_energy_eV_per_atom": -0.643, "structure_is_from": "Alexandria"}, {"formula": "ScRh2Zn", "space_group": "P4/mmm", "share_of_atoms": 0.333, "formation_energy_eV_per_atom": -0.83, "structure_is_from": "OQMD"}], "energy_above_that_mixture_meV_per_atom": -11}, "structure": {"cell": {"a": 4.335, "c": 5.247}, "sites": [["Sc", "1a", 0, 0, 0], ["Rh", "1b", 0, 0, 0.5], ["Rh", "2d", "1/3", "2/3", 0.1822], ["Zn", "2d", "1/3", "2/3", 0.6729]], "relaxed_in": "r²SCAN", "before_relaxation": {"source": "a calculated one from the Alexandria database", "space_group": "P-3m1", "cell": {"a": 4.381, "c": 5.297}, "sites": [["Sc", "1a", 0, 0, 0], ["Rh", "1b", 0, 0, 0.5], ["Rh", "2d", "1/3", "2/3", 0.1814], ["Zn", "2d", "1/3", "2/3", 0.6731]]}}, "notes_on_the_results": {"notes": ["The relaxed crystal is itself among the listed phases, one from OQMD.", "No lower state came from starting with parallel spins."]}, "run_times": {"relaxation_and_ground_state": ["The learned potential PET-MAD, first guess at the structure, which DFT may not use (6 atoms): 17 s on 4 vCPUs (AMD EPYC).", "r²SCAN single point, 5 runs (6 atoms): from 6 s (135 k-points, spin-polarised) to 11 s (448 k-points, spin-polarised, light settings) on 4 vCPUs (AMD EPYC), summing to 44 s.", "r²SCAN relaxation (6 atoms, 525 k-points, 5 steps): 14 s on 4 vCPUs (AMD EPYC).", "r²SCAN relaxation (6 atoms, 1,152 k-points, 4 steps): 9 s on 16 vCPUs (AMD EPYC).", "r²SCAN single point with band energies (6 atoms, 486 k-points, bands at 250 k-points): 13 s on 4 vCPUs (AMD EPYC).", "Together these used 8.3 vCPU-minutes."]}}